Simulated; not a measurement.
{"formula": "In2Sb2O5Cl2", "space_group": "P-1", "property": "electric field gradients and quadrupole couplings", "method": {"name": "r²SCAN+rVV10", "program": "dft", "known_error": "In our tests on 74 crystals, 83 quadrupole couplings of various elements lay typically 10% from the measured ones, and within 25% four times in five, though small ones can be far off."}, "notes": ["The gradients are for atoms at rest. Vzz is the tensor's principal value of largest size. A coupling is the size of eQVzz/h, for the isotope's tabulated quadrupole moment Q (Stone, IAEA, INDC(NDS)-0833, 2021). A site's number counts its element's sites in the structure's order.", "Spin–orbit coupling is left out, which can move the gradients at and beside In and Sb. In our tests it moved some heavy elements' by next to nothing, and Bi's in Bi₂Se₃ by over half.", "The remaining notes are on the crystal's structure and ground state.", "The gap in r²SCAN+rVV10 is typically 20 to 30% too narrow, by our tests."], "caution": "Some of these results are doubtful; see the notes after them.", "structure": {"cell": {"a": 6.745, "b": 7.612, "c": 9.24, "alpha": 107.2, "beta": 106.9, "gamma": 101.85}, "sites": [["In", "2i", 0.0827, 0.3017, 0.4738], ["In", "2i", 0.365, 0.7792, 0.3544], ["Sb", "2i", 0.2111, 0.2386, 0.8139], ["Sb", "2i", 0.4273, 0.8403, 0.7758], ["O", "2i", 0.056, 0.7834, 0.3572], ["O", "2i", 0.1691, 0.953, 0.7379], ["O", "2i", 0.1941, 0.6074, 0.6158], ["O", "2i", 0.3376, 0.2681, 0.6507], ["O", "2i", 0.4842, 0.0837, 0.3865], ["Cl", "2i", 0.2574, 0.3942, 0.2871], ["Cl", "2i", 0.2456, 0.7117, 0.0518]], "relaxed_in": "r²SCAN+rVV10", "starting_structure": "a guess, made by putting other elements into another crystal's structure, and relaxing or resizing it with learned potentials"}, "values": {"sites": {"In1": {"Vzz_1e21_V_per_m2": -9.35, "asymmetry": 0.62, "isotope": "115In", "quadrupole_coupling_size_MHz": 175, "highest_NQR_line_MHz": 28.2}, "In2": {"Vzz_1e21_V_per_m2": 10.0, "asymmetry": 0.81, "isotope": "115In", "quadrupole_coupling_size_MHz": 187, "highest_NQR_line_MHz": 29.4}, "Sb1": {"Vzz_1e21_V_per_m2": -38.9, "asymmetry": 0.14, "isotope": "121Sb", "quadrupole_coupling_size_MHz": 511, "highest_NQR_line_MHz": 153}, "Sb2": {"Vzz_1e21_V_per_m2": -41.1, "asymmetry": 0.52, "isotope": "121Sb", "quadrupole_coupling_size_MHz": 539, "highest_NQR_line_MHz": 154}, "O1": {"Vzz_1e21_V_per_m2": -7.82, "asymmetry": 0.76, "isotope": "17O", "quadrupole_coupling_size_MHz": 4.84, "highest_NQR_line_MHz": 1.33}, "O2": {"Vzz_1e21_V_per_m2": -9.77, "asymmetry": 0.21, "isotope": "17O", "quadrupole_coupling_size_MHz": 6.05, "highest_NQR_line_MHz": 1.8}, "O3": {"Vzz_1e21_V_per_m2": -7.87, "asymmetry": 1.0, "isotope": "17O", "quadrupole_coupling_size_MHz": 4.87, "highest_NQR_line_MHz": 1.29}, "O4": {"Vzz_1e21_V_per_m2": -9.67, "asymmetry": 0.46, "isotope": "17O", "quadrupole_coupling_size_MHz": 5.98, "highest_NQR_line_MHz": 1.73}, "O5": {"Vzz_1e21_V_per_m2": -7.9, "asymmetry": 0.86, "isotope": "17O", "quadrupole_coupling_size_MHz": 4.89, "highest_NQR_line_MHz": 1.32}, "Cl1": {"Vzz_1e21_V_per_m2": -10.0, "asymmetry": 0.77, "Vzz_axis": "at 88° to its shortest bond (to In)", "isotope": "35Cl", "quadrupole_coupling_size_MHz": 19.8, "highest_NQR_line_MHz": 10.9}, "Cl2": {"Vzz_1e21_V_per_m2": 8.18, "asymmetry": 0.29, "Vzz_axis": "towards a neighbouring In", "isotope": "35Cl", "quadrupole_coupling_size_MHz": 16.2, "highest_NQR_line_MHz": 8.19}}}, "ground_state": {"method": "r²SCAN+rVV10", "program": "dft", "energy_above_hull_meV_per_atom": 1, "magnetic_order": "none"}, "notes_on_the_results": {"notes": ["By Löwdin's projections, Cl1's p orbital along the axis of Vzz holds 1.93 electrons, and the two across it 1.75 each on average; Cl2's p orbital along the axis of Vzz holds 1.73 electrons, and the two across it 1.89 each on average. These counts move charge from anions to cations, so they compare only between sites with like neighbours, and to about 0.03 electron. In our tests an imbalance of under 0.2 electron followed the gradient poorly.", "Where the asymmetry is near 1, Vzz's sign and axis say little."]}, "run_times": {"this_property": ["r²SCAN+rVV10 single point with electric field gradients (22 atoms, 112 k-points): 27 s on 16 vCPUs (Intel Xeon).", "r²SCAN+rVV10 single point (22 atoms, 112 k-points): 21 s on 16 vCPUs (AMD EPYC).", "Together these used 13 vCPU-minutes."]}}